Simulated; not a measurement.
{"series": "Knocking the modifier's own atom off bare Al(111), along the normal (3 in the cell, or 3.6 per nm²)", "what_changes": "the modifier, and with it the site", "about": "These values are gathered from the members' own records, and the series may have further members that aren't given here. A pair of members is compared in the methods that have both. The methods disagree on it if two put it in opposite orders, each by more than any stated margin, and it's otherwise too close to tell if one is within that margin. Signs are counted likewise. A percentage is null where the mean size is within the margin. Agreement between methods doesn't show that they're right.", "quantities": [{"quantity": "the least kick that takes it off, in eV", "methods_and_checks": ["Molecular dynamics in r²SCAN in VASP, on few k-points, with each threshold found to within 3%. Where surfaces are compared, each has one site, chosen for its few bonds to the host, and beside a foreign atom if any is. It needn't be the easiest site. A group's atoms all get the same velocity, and the threshold for a recoil of just one of them could be quite different. A sample was searched again in other functionals. Three thresholds in r²SCAN were checked against electron-beam damage. A threshold's largest part is the energy to free an atom, which was checked by 24 elements' cohesive energies, without zero-point or spin–orbit terms. In r²SCAN those are a mean of 0.36 eV (6%) off, and the differences between elements 0.51 eV (25%), of which 94% have the right sign. The three thresholds meet the marks that were set beforehand, but those differences miss theirs, of 20%, so a comparison between elemental solids is rough."], "members": [{"member": "added Br: Br from atom 62, with 1 bond to Al", "note": "BrAl leaves.", "r²SCAN": 3.48}, {"member": "added Cl: Cl from atom 60, with 1 bond to Al", "note": "ClAl leaves.", "r²SCAN": 4.03}, {"member": "added F: F from atom 62, with 1 bond to Al", "note": "Its own record lists doubts.", "r²SCAN": 7.71}, {"member": "added O: O from atom 61, with 3 bonds to Al", "r²SCAN": 9.06}]}, {"quantity": "the frozen removal energy, in eV", "methods_and_checks": ["In VASP, on few k-points. The energy to take the kicked atoms far away with every atom frozen, theirs and the slab's, as single points on the r²SCAN structure. The slab and the free atoms are each neutral, and each the lowest that a few starting spins led to. The other methods start from r²SCAN's electronic states, and only rVV10 has long-range dispersion. Nothing relaxes, so it's more than a desorption energy. It can't be measured."], "members": [{"member": "added Br: Br from atom 62, with 1 bond to Al", "r²SCAN": 3.06, "r²SCAN+rVV10": 3.23, "PBEsol": 3.23, "RPBE": 2.75}, {"member": "added Cl: Cl from atom 60, with 1 bond to Al", "r²SCAN": 4.58, "r²SCAN+rVV10": 4.65, "PBEsol": 4.59, "RPBE": 4.19}, {"member": "added F: F from atom 62, with 1 bond to Al", "note": "Its own record lists doubts.", "r²SCAN": 6.55, "r²SCAN+rVV10": 6.57, "PBEsol": 6.73, "RPBE": 6.25}, {"member": "added O: O from atom 61, with 3 bonds to Al", "r²SCAN": 7.96, "r²SCAN+rVV10": 8.03, "PBEsol": 8.23, "RPBE": 7.29}], "agreement": {"margin": 0.1, "all methods": {"on_each_member's_sign": {"agree": 4, "disagree": 0}, "on_each_pair's_order": {"agree": 6, "disagree": 0}}, "r²SCAN+rVV10 against r²SCAN": {"on_each_member's_sign": {"agree": 4, "disagree": 0}, "on_each_pair's_order": {"agree": 6, "disagree": 0}, "mean_difference": 0.0825, "mean_absolute_difference_as_percent_of_the_mean_size": 1.5, "mean_absolute_difference_in_changes_between_members_as_percent_of_their_mean_size": 2.7}, "PBEsol against r²SCAN": {"on_each_member's_sign": {"agree": 4, "disagree": 0}, "on_each_pair's_order": {"agree": 6, "disagree": 0}, "mean_difference": 0.158, "mean_absolute_difference_as_percent_of_the_mean_size": 2.8, "mean_absolute_difference_in_changes_between_members_as_percent_of_their_mean_size": 4.7}, "RPBE against r²SCAN": {"on_each_member's_sign": {"agree": 4, "disagree": 0}, "on_each_pair's_order": {"agree": 6, "disagree": 0}, "mean_difference": -0.417, "mean_absolute_difference_as_percent_of_the_mean_size": 7.5, "mean_absolute_difference_in_changes_between_members_as_percent_of_their_mean_size": 7.1}}}]}